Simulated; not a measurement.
{"material": "amorphous Zr₃₅Ta₃₀Hf₁₈La₁₇ oxide", "family": "amorphous high-κ oxides", "design": {"base": "Zr", "second": "Ta", "second_percent": 30, "third": "Hf", "third_percent": 18, "fourth": "La", "fourth_percent": 17, "nitrogen": 0}, "nominal_atomic_percent": {"Hf": 5.87, "La": 5.55, "O": 67.37, "Ta": 9.79, "Zr": 11.42}, "method": "One cell of this glass, which learned potentials quenched from the melt and DFT then relaxed. One cell's values scatter about the glass's. Springs kept the hot anions from pairing. So fast a quench leaves more disorder than a real glass has, and the composition may really crystallise or unmix. VASP then calculated the cells in r²SCAN+rVV10 at one k-point, without spin. A cell counts as relaxed if no force is over 0.15 eV/Å. A learned potential proposes how the ions follow a strain or a field, and directions in which it slides are pinned. That can leave one cell's modulus a fifth too high. The moduli are Voigt's averages, an upper bound. Neighbours are counted within 1.32 times the cation's usual distance to its three nearest anions, and their means are over the cations. The mean bond length averages each kind of bond's median. The formation energy is from the elements' crystals and molecules, whose runs had their own cutoff and k-meshes, with no correction. The electrons' responses are plain r²SCAN's. The spectrum is of independent electrons on a finer mesh, with the empty bands raised by HSE06's shift. Tauc's line is fitted where α is 30,000 to 200,000 per cm, and no gap is given where it ends well below the cells' lowest transitions. The index is at 633 nm, from ε∞ in a finite field, with that spectrum's dispersion.", "check_against_measurements": {"summary": "Against measurements on dense films and bulk glasses of oxides and oxynitrides, this method's mean error, and its root-mean-square error in a change, were: density 1% low and 5% (45 cases); Young's modulus 18% low and 21% (29 cases); index 1% high and 3% (34 cases); dielectric constant κ 3% low and 37% (76 cases); Tauc gap 13% low and 23% (31 cases, and 1 with no value). Over amorphous materials of all sorts, they were 1% high and 2% for 50 bond lengths, and 1% high and 13% for 53 coordination numbers. No formation energy or thermal conductivity was compared.", "properties": {"density": {"bar": "met", "least_change_taken_as_resolved": "12%"}, "Young's modulus": {"bar": "missed, with an error in a change of 21% (23% among films), against a bar of 11% and 64% for predicting no change", "least_change_taken_as_resolved": "26%"}, "refractive index": {"bar": "missed, with an error in a change of 4.1% among films, against a bar of 3.5% and 19% for predicting no change", "least_change_taken_as_resolved": "7%"}, "dielectric constant κ": {"bar": "missed, with an error in a change of 37% (45% among films), against a bar of 15% and 90% for predicting no change", "least_change_taken_as_resolved": "57%"}, "Tauc gap": {"bar": "missed, with an error in a change of 23%, against a bar of 9% and 39% for predicting no change", "least_change_taken_as_resolved": "26%"}, "mean bond length": {"bar": "missed, with an error in a change of 2.7% among films, against a bar of 2% and 22% for predicting no change", "least_change_taken_as_resolved": "4%"}, "mean coordination number": {"bar": "missed, with an error in a change of 13% (15% among films), against a bar of 10% and 69% for predicting no change", "least_change_taken_as_resolved": "17%"}}}, "known_limit": "In the comparison with measurements, five of nine films with much La or Zr had a calculated κ of 1.6 to 1.8 times the measured one, though two of LaLuO₃ had a third too little. So a rise in κ that comes from adding either may not be real.", "atoms_in_the_cell": {"Hf": 6, "La": 5, "O": 69, "Ta": 11, "Zr": 11}, "density_g_per_cm3": 7.237, "youngs_modulus_gpa": 118.03, "mean_coordination": 6.515, "mean_bond_length_angstrom": 2.165, "formation_energy_ev_per_atom": -3.467, "bulk_modulus_gpa": 96.07, "shear_modulus_gpa": 45.563, "failures": [], "structure_from_the_learned_potential": {"cubic_cell_side_angstrom": 11.067, "positions_angstrom": {"Hf": [[2.559, 10.339, 0.394], [5.076, 7.583, 1.171], [1.318, 9.639, 6.683], [2.539, 0.071, 4.131], [1.979, 8.026, 2.815], [11.024, 4.948, 3.895]], "La": [[5.486, 0.926, 6.246], [5.188, 8.203, 4.75], [2.21, 5.971, 6.635], [9.848, 3.504, 6.948], [7.507, 6.239, 9.841]], "O": [[10.33, 5.613, 5.713], [4.267, 7.144, 6.613], [8.857, 6.677, 0.918], [8.708, 8.989, 4.103], [2.448, 10.072, 2.381], [10.547, 9.873, 5.518], [6.622, 8.033, 8.241], [4.042, 4.14, 2.277], [3.931, 3.591, 10.351], [8.796, 9.9, 10.316], [4.339, 4.622, 4.729], [6.573, 9.897, 5.706], [9.444, 1.375, 2.389], [0.251, 9.754, 8.466], [5.186, 5.849, 8.899], [5.663, 2.101, 8.734], [0.285, 5.479, 8.041], [4.594, 10.845, 4.091], [5.957, 2.366, 4.194], [0.515, 7.724, 6.635], [7.104, 0.583, 2.543], [1.147, 6.561, 1.549], [7.854, 3.301, 5.6], [9.599, 6.38, 3.442], [3.178, 9.393, 7.244], [3.594, 9.77, 9.801], [0.714, 0.771, 3.339], [6.148, 8.458, 10.704], [3.604, 1.14, 7.824], [8.971, 7.938, 6.345], [9.397, 9.965, 1.685], [6.71, 6.143, 4.701], [7.389, 4.23, 3.184], [3.222, 1.76, 2.808], [9.319, 7.732, 9.037], [10.359, 4.394, 1.891], [0.589, 10.095, 0.091], [3.498, 1.947, 5.233], [5.573, 10.321, 8.298], [8.67, 1.977, 0.021], [9.664, 4.893, 10.229], [1.51, 0.486, 5.986], [6.769, 0.371, 10.258], [6.494, 7.872, 2.572], [2.728, 1.128, 10.448], [5.789, 2.5, 1.056], [8.574, 5.398, 7.762], [0.806, 2.52, 8.323], [6.257, 5.757, 1.094], [10.098, 3.15, 4.219], [2.268, 9.209, 4.775], [3.938, 6.007, 0.338], [3.12, 3.945, 7.932], [1.493, 3.814, 2.976], [1.739, 3.812, 5.454], [6.587, 4.014, 10.042], [0.606, 2.282, 0.365], [8.298, 10.292, 7.754], [8.668, 0.531, 4.929], [0.134, 8.829, 3.188], [1.24, 6.597, 4.245], [2.912, 8.261, 0.706], [1.384, 4.902, 10.67], [5.713, 3.949, 6.824], [3.948, 7.526, 2.937], [0.289, 7.412, 10.483], [4.569, 11.024, 0.824], [2.734, 7.123, 9.059], [8.414, 2.26, 8.269]], "Ta": [[6.291, 4.321, 4.973], [5.049, 4.189, 0.769], [4.922, 4.081, 8.542], [10.451, 5.738, 0.533], [7.408, 2.267, 9.745], [8.444, 9.811, 5.856], [3.119, 3.391, 3.928], [2.215, 6.624, 10.811], [9.961, 6.628, 7.575], [7.175, 9.585, 9.111], [10.565, 9.127, 9.997]], "Zr": [[2.22, 2.179, 6.891], [8.244, 0.222, 0.916], [4.374, 8.245, 8.32], [1.798, 2.937, 10.037], [5.131, 0.964, 2.44], [4.554, 0.506, 9.674], [10.091, 10.557, 3.418], [8.14, 2.25, 3.805], [7.708, 6.273, 2.719], [0.139, 2.4, 2.224], [10.429, 7.774, 4.77]]}}, "structure_relaxed_by_dft": {"cubic_cell_side_angstrom": 11.039, "positions_angstrom": {"Hf": [[2.566, 10.314, 0.393], [5.057, 7.576, 1.168], [1.328, 9.608, 6.666], [2.525, 0.055, 4.109], [1.969, 7.985, 2.812], [11.005, 4.922, 3.878]], "La": [[5.498, 0.943, 6.237], [5.162, 8.242, 4.72], [2.22, 5.941, 6.59], [9.828, 3.497, 6.947], [7.48, 6.243, 9.822]], "O": [[10.301, 5.61, 5.697], [4.239, 7.156, 6.575], [8.839, 6.693, 0.91], [8.675, 8.917, 4.115], [2.471, 10.014, 2.377], [10.53, 9.848, 5.508], [6.604, 8.013, 8.217], [4.057, 4.101, 2.273], [3.904, 3.568, 10.334], [8.792, 9.922, 10.293], [4.304, 4.618, 4.735], [6.564, 9.895, 5.721], [9.419, 1.325, 2.39], [0.279, 9.739, 8.462], [5.159, 5.851, 8.882], [5.665, 2.12, 8.724], [0.287, 5.414, 8.013], [4.589, 10.817, 4.078], [5.908, 2.401, 4.136], [0.535, 7.693, 6.645], [7.079, 0.572, 2.566], [1.135, 6.527, 1.546], [7.794, 3.251, 5.594], [9.589, 6.353, 3.419], [3.194, 9.422, 7.225], [3.604, 9.73, 9.782], [0.71, 0.73, 3.308], [6.152, 8.459, 10.68], [3.618, 1.154, 7.794], [8.974, 7.924, 6.367], [9.318, 9.873, 1.706], [6.675, 6.155, 4.662], [7.381, 4.241, 3.176], [3.184, 1.734, 2.785], [9.28, 7.739, 9.036], [10.328, 4.371, 1.872], [0.583, 10.075, 0.136], [3.493, 1.937, 5.204], [5.58, 10.305, 8.283], [8.662, 1.978, 0.066], [9.597, 4.874, 10.196], [1.516, 0.475, 5.962], [6.765, 0.382, 10.24], [6.476, 7.916, 2.546], [2.701, 1.103, 10.394], [5.819, 2.493, 1.017], [8.552, 5.405, 7.738], [0.788, 2.48, 8.273], [6.248, 5.776, 1.106], [10.067, 3.126, 4.195], [2.268, 9.155, 4.767], [3.932, 5.977, 0.336], [3.097, 3.932, 7.914], [1.485, 3.793, 2.941], [1.704, 3.785, 5.423], [6.538, 4.035, 10.043], [0.592, 2.264, 0.348], [8.303, 10.283, 7.744], [8.645, 0.527, 4.926], [0.138, 8.791, 3.186], [1.246, 6.557, 4.237], [2.902, 8.23, 0.693], [1.356, 4.88, 10.632], [5.687, 3.961, 6.8], [3.939, 7.477, 2.922], [0.289, 7.387, 10.449], [4.555, 11.018, 0.815], [2.722, 7.103, 9.027], [8.416, 2.279, 8.304]], "Ta": [[6.261, 4.324, 4.938], [5.057, 4.19, 0.748], [4.906, 4.071, 8.523], [10.418, 5.722, 0.523], [7.396, 2.289, 9.779], [8.443, 9.795, 5.863], [3.105, 3.376, 3.9], [2.208, 6.597, 10.78], [9.96, 6.619, 7.58], [7.174, 9.561, 9.101], [10.544, 9.118, 9.992]], "Zr": [[2.214, 2.173, 6.85], [8.214, 0.198, 0.926], [4.367, 8.229, 8.294], [1.778, 2.921, 9.992], [5.122, 0.988, 2.434], [4.546, 0.51, 9.637], [10.057, 10.5, 3.412], [8.117, 2.246, 3.79], [7.689, 6.31, 2.718], [0.124, 2.373, 2.208], [10.395, 7.728, 4.771]]}}, "run_times": ["melt and quench on the learned potential PET-MAD-S 1.6 (with VASP's single points, to correct its pressure), 6 runs (98 to 104 atoms): 6,582 to 8,736 s each on 4 vCPUs (AMD EPYC).", "r²SCAN+rVV10 relaxation in VASP, 6 runs (98 to 104 atoms): 313 to 2,813 s each on 16 vCPUs (AMD EPYC, Intel Xeon).", "r²SCAN response to a field in VASP, 4 runs (98 to 104 atoms): 1,925 to 4,093 s each on 16 vCPUs (AMD EPYC, Intel Xeon).", "r²SCAN+rVV10 force constants in VASP, 4 runs (98 to 104 atoms): 412 to 1,122 s each on 16 vCPUs (AMD EPYC, Intel Xeon).", "r²SCAN+rVV10 elastic constants in VASP, 6 runs (98 to 104 atoms): 864 to 2,080 s each on 16 vCPUs (AMD EPYC, Intel Xeon).", "HSE06 levels in VASP, 4 runs (98 to 104 atoms): 311 to 668 s each on 16 vCPUs (AMD EPYC, Intel Xeon).", "r²SCAN optical spectrum in VASP, 4 runs (98 to 104 atoms): 674 to 1,348 s each on 16 vCPUs (AMD EPYC, Intel Xeon)."]}